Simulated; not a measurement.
{"formula": "LaYCo", "space_group": "P2_1/m", "property": "optical response and colour of a metal", "method": {"name": "r²SCAN", "program": "dft", "known_error": "In our tests on 21 metals, its reflectance near 633 nm missed the measured one by 4 percentage points in the median, but by 19 to 28 in copper, TiN and AuAl₂, and in an earlier test by 38 in VN."}, "notes": ["The spectrum is that of independent particles, without local fields or spin–orbit coupling. The free electrons' damping isn't calculated, but taken as 0.1 eV. The transitions between bands are smeared by 0.1 eV, and their lifetimes, which would smooth peaks and dips, are left out.", "A reflectance is a flat surface's at normal incidence, and the colour is that of its mirror reflection in daylight. They and ε are means over polarisations. The film is free-standing and has that mean ε, and the sunlight is AM1.5G. The sphere is far smaller than the wavelength, and a value for a range is a mean over photon energy.", "r²SCAN misplaces the f levels of La, so the transitions from or to them are unreliable.", "The lowest plasmon is taken as the first energy at which ε₁ rises through zero with an ε₂ under 2, or under 5 if that zero is sharp. The strongest peak of energy loss can lie far higher. Over 8 eV ε₁ often grazes zero, so the plasmon can be many eV wide, and another zero could have counted. Its energy hasn't been tested against measurement.", "The remaining notes are on the crystal's structure and ground state.", "r²SCAN puts the magnetic metals Cr, Fe and Co too low in energy beside many of their compounds, so one that has been made can seem unstable, most of all where that element is among its competing phases."], "values": {"unscreened_plasma_energy_of_free_electrons_eV": 2.81, "least_unscreened_plasma_energy_over_polarisations_eV": 2.15, "polarisation_of_plasmon_and_onset": "in the direction in which the crystal conducts best", "lowest_plasmon_eV": 10.72, "interband_onset_eV": null, "reflectance_percent": {"450 nm": 52, "550 nm": 52, "633 nm": 53, "650 nm": 54}, "permittivity_at_633_nm": {"ε1": -0.13, "ε2": 18}, "interband_ε2": {"0.5 eV": 58, "0.75 eV": 38, "1 eV": 29, "1.25 eV": 26, "1.5 eV": 25, "2 eV": 18, "3 eV": 15, "5 eV": 5.2}, "plasmonic_quality_−ε1/ε2_at_633_nm": 0.01, "colour_CIELAB": {"L*": 77, "a*": 0, "b*": 0, "C*": 1}, "sunlight_absorbed_by_an_opaque_piece_percent": 44, "daylight_through_a_10_nm_film_percent": 25, "width_of_hyperbolic_range_eV": 0.0, "absorption_of_a_small_sphere_in_water_um2_per_um3": {"400 to 700 nm": 15, "700 to 1350 nm": 5.2}, "mean_interband_ε2_from_800_to_2500_nm": 33}, "structure": {"cell": {"a": 5.935, "b": 4.065, "c": 7.032, "beta": 110.22}, "sites": [["La", "2e", 0.0142, 0.25, 0.2917], ["Y", "2e", 0.5581, 0.25, 0.816], ["Co", "2e", 0.1408, 0.25, 0.9489]], "relaxed_in": "r²SCAN", "starting_structure": "a calculated one from the Alexandria database"}, "ground_state": {"method": "r²SCAN", "program": "dft", "energy_above_hull_meV_per_atom": 90, "magnetic_order": "none"}, "notes_on_the_results": {"notes": ["The free electrons' plasma energy is 2.81 eV (3.6 along b, 2.5 at 44° from c and 2.1 at 24° from a). The plasmon is given for light polarised in the direction in which the crystal conducts best. With the transitions between bands, the lowest plasmon lies at 10.72 eV, where that polarisation's ε₁ rises through zero and ε₂, with the free electrons' part, is 0.79.", "For light polarised in the direction in which the crystal conducts best, the ε₂ of the transitions between bands is already over 1 at 0.3 eV, the lowest energy that is looked at, so no onset is given. A clear window, in which it stays under 1 just above the plasmon, is looked for only where the plasmon lies under 5 eV.", "At 633 nm, by axis, ε is −5.7 + 18i along b, 0.39 + 19i at 30° from a and 4.9 + 18i at 50° from c. Depending on the polarisation, the reflectance runs from 48 to 59%, a contrast of 10 points by the unrounded values.", "The absorption of a small sphere of it in water has no strong, clear peak between 0.5 and 5 eV, but rises to 102 μm² per μm³ by 5 eV. The sphere's plasmon needs ε₁ near −3.5 and a small ε₂.", "From 0.3 eV, the lowest energy that is looked at, to 2.60 eV, ε₁ is negative for one polarisation and positive for another, and that is the widest of several such stretches. But to count as hyperbolic it has to be larger in size than ε₂ in both, and no such range is 0.05 eV wide. Within that stretch it comes nearest at 2.00 eV, where ε is −4.9 + 17i along b and 5.3 + 18i at 49° from c.", "The remaining notes are on the crystal's structure and ground state.", "Another structure of this formula, one from Alexandria in space group Immm, lies 18 meV per atom below the crystal."]}, "run_times": {"this_property": ["r²SCAN single point with independent-particle optics (6 atoms, 378 k-points, 129 bands, k·p interpolation between the k-points): 3.2 min on 4 vCPUs (Intel Xeon)."]}}